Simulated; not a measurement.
{"formula": "ZrV2Ga4", "space_group": "I4/mmm", "property": "magnetocrystalline anisotropy and orbital moments", "method": {"name": "r²SCAN with spin–orbit coupling, in the projected form, by second variation, summed by tetrahedra", "program": "dft", "known_error": "On 20 ferromagnetic metals in our tests, given their measured structures and orders, it had the measured easy direction for 16 and the anisotropy constant within a factor of two for 10, but another order can reverse its sign. r²SCAN has no unique form for spins that can tilt. On 60 random magnets with small cells, in the DFT code but with smearing, older PAW data and coarser k-meshes, the spin–orbit part in its multicollinear form, which we trust less, differed from the projected form's by a median of 21%, and had the other sign for 6. In the projected form, second variation came within 10% of self-consistent runs for 56 of the 58 of those that had both."}, "notes": ["The anisotropy is for 0 K, and includes the dipolar energy. We haven't tested the orbital moments against measurements."], "caution": "The crystal's structure or ground state is in some doubt; see the notes after the results.", "values": {"anisotropy_constant_MJ_per_m3": -0.17, "anisotropy_energy_meV_per_magnetic_atom": -0.058, "easy_plane_at_right_angles_to": "c", "direction_is_clear_of_the_k_point_error": true, "orbital_moments_μB": {"spins along c": {"V": -0.024}, "spins along a": {"V": -0.022}}}, "structure": {"cell": {"a": 6.453, "c": 5.219}, "sites": [["Zr", "2a", 0, 0, 0], ["V", "4d", 0, 0.5, 0.25], ["Ga", "8h", 0.3032, 0.3032, 0]], "relaxed_in": "r²SCAN", "starting_structure": "a calculated one from the Materials Project"}, "ground_state": {"method": "r²SCAN", "program": "dft", "energy_above_hull_meV_per_atom": 0, "magnetic_order": "antiferromagnetic"}, "notes_on_the_results": {"notes": ["In the calculated order, spins are opposed in all of the V–V pairs at 2.61 Å. The real crystal's pattern can be another.", "Spin–orbit coupling is added to the collinear state by second variation. In r²SCAN the spin moments within atomic spheres are V ±1.44 μB.", "The spins lie in the plane at right angles to c. Along c they cost 0.058 meV per magnetic atom more, so K = −0.170 MJ/m³, to within about 0.009 from the k-points and how they are summed.", "In meV per magnetic atom, the energy along a less that along c is made of −0.0324 from spin–orbit coupling in second variation with smearing, −0.0022 from removing the smearing and −0.0230 from the dipolar fields between the atoms (without a sample's shape). Half the change in each element's spin–orbit energy is Zr −0.0194, V −0.0022, Ga −0.0118. That splits what two elements cause together equally between them, and would add up to the first part if second order were exact.", "Orbital moments are means over a site's atoms, projected on orthogonalised (Löwdin) atomic orbitals, in second variation, and positive where parallel to the atom's spin.", "The dipolar part is summed over the spin density of the run without spin–orbit coupling. It leaves out each atom's field on itself, taking an atom to be all the points that lie nearest to it. With touching spheres as the atoms, it would be −0.0247 meV per magnetic atom, in place of −0.0230.", "In its projected form, r²SCAN sees the spin density only along the direction that is being tested, so a tilt of the spins away from that direction has no exchange field.", "The finest k-mesh has 1,792 points. The directions' energies are summed on it by tetrahedra, which have no smearing but converge more slowly with the k-mesh. The density, the spin and orbital moments and the elements' shares have a Gaussian smearing of 0.1 eV. The PAW data and the cutoff, of 429 eV, are the defaults of the DFT code.", "The remaining notes are on the crystal's structure and ground state.", "Only some starts reach its moments, and DFT often gives such a metal moments that the real one lacks, so this one's may not be real."]}, "run_times": {"this_property": ["r²SCAN single point (14 atoms, 224 k-points, spin-polarised): 24 s on 4 vCPUs (Intel Xeon).", "NumPy and SciPy, dipolar sum over the spin density: 6 s on 4 vCPUs (Intel Xeon).", "r²SCAN single point with force-theorem magnetic anisotropy, continued from the converged state (14 atoms, 224 k-points, 1,792-point k-mesh for the non-self-consistent bands, spin-polarised): 3.8 min on 4 vCPUs (Intel Xeon).", "Together these used 17 vCPU-minutes."]}}